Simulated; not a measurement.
{"formula": "Mg(VO)2(PO4)2", "space_group": "C2/m", "property": "band gap", "method": {"name": "HSE06, without phonons or spin–orbit coupling", "program": "dft", "known_error": "In our tests on seven magnetic oxides of Ti or V, HSE06's gap was 0.9 to 2.2 eV wider than the measured one."}, "notes": ["Whether the gap is direct is judged in the zone of the magnetic cell, which is twice as large as the crystal's primitive cell and folds its bands.", "Excitations within a partly filled d shell can absorb light far below this gap.", "The remaining notes are on the crystal's structure and ground state.", "r²SCAN+U can choose the wrong magnetic order, or give one to a crystal that really has none.", "A U can give moments to a compound with one d electron that really has none, as it does the metal SrVO₃, and VO₂, whose ions really pair."], "values": {"band_gap_eV": 3.83, "gap_type": "indirect", "least_direct_gap_eV": 3.9, "sizes_of_the_largest_moments_within_atomic_spheres_μB": {"V": 0.72, "O": 0.1}}, "structure": {"cell": {"a": 8.817, "b": 6.372, "c": 6.362, "beta": 101.23}, "sites": [["Mg", "2a", 0, 0, 0], ["V", "4i", 0.3273, 0, 0.7927], ["P", "4i", 0.2725, 0, 0.2645], ["O", "4i", 0.1446, 0, 0.7873], ["O", "4i", 0.3461, 0, 0.498], ["O", "4i", 0.4002, 0, 0.1266], ["O", "8j", 0.1585, 0.1854, 0.1968]], "relaxed_in": "r²SCAN+U (U = 1 eV on V)", "starting_structure": "a calculated one from the Materials Project"}, "ground_state": {"method": "r²SCAN+U", "program": "dft", "energy_above_hull_meV_per_atom": 28, "band_gap_eV": 2.12, "magnetic_order": "antiferromagnetic"}, "notes_on_the_results": {"notes": ["The remaining notes are on the crystal's structure and ground state.", "The crystal lies 28 meV per atom above another structure of this formula, one built by analogy with a form of NiV₂P₂O₁₀, in space group P2_1/c."]}, "run_times": {"this_property": ["HSE06 single point with band energies (30 atoms, 30 k-points, bands at 6 k-points, spin-polarised): 98 s on 16 vCPUs (AMD EPYC)."]}}